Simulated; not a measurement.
{"formula": "PaPuV2O8", "space_group": "P1", "property": "magnetic ground state among collinear orders", "method": {"name": "r²SCAN+U (U = 1 eV on Pu and 1 eV on V)", "program": "dft", "known_error": "On oxides and halides with a U in our tests, it told rightly whether a magnet has a net moment or is an antiferromagnet in 158 of 184, missed measured ordered moments by 0.3 μB on average, and gave an order to 10 of 11 that really have none."}, "notes": ["The moments are spins alone, and a site's is that within a sphere whose radius is about 0.4 of its atom's shortest bond.", "A label such as V1 counts that element's sites, in the structure's order.", "The values with spin–orbit coupling rest on a further run, with no atom moved and the spins started along c. All the others leave it out. A small change in an actinide's spin doesn't show that the coupling matters little.", "Few compounds of Pa have been made, so a missing competing phase is likelier than usual.", "The moments on plutonium are the spins alone, without the orbital moment, which opposes the spin and is usually as large or larger. The real moments on plutonium, and their order, may be quite different, or they may vanish.", "In our tests on oxides, the gap in r²SCAN with a U missed measured ones by 0.5 eV on average, and was about as often too wide as too narrow.", "With a U, an order of the d orbitals can distort a crystal far more than it really does."], "caution": "Some of these results are doubtful; see the notes after them.", "structure": {"cell": {"a": 4.981, "b": 5.26, "c": 6.397, "alpha": 111.12, "beta": 109.57, "gamma": 97.05}, "sites": [["Pa", "1a", 0, 0, 0], ["Pu", "1a", 0.2311, 0.7248, 0.4616], ["V", "1a", 0.4567, 0.4541, 0.907], ["V", "1a", 0.7699, 0.2675, 0.5447], ["O", "1a", 0.0594, 0.1045, 0.6628], ["O", "1a", 0.1813, 0.6634, 0.8012], ["O", "1a", 0.3082, 0.4104, 0.1428], ["O", "1a", 0.4093, 0.0183, 0.3207], ["O", "1a", 0.6141, 0.5678, 0.6654], ["O", "1a", 0.6262, 0.1407, 0.7904], ["O", "1a", 0.8363, 0.7346, 0.1449], ["O", "1a", 0.903, 0.303, 0.3127]], "relaxed_in": "r²SCAN+U (U = 1 eV on Pu and 1 eV on V)", "starting_structure": "a calculated one from the Alexandria database"}, "values": {"magnetic_order": "ferromagnetic", "kind_of_order_is_decided_in_this_method": true, "net_moment_μB_per_formula_unit": 7.0, "magnetisation_T": 0.58, "site_moments_μB": {"Pa": 0.07, "Pu": 3.64, "V1": 1.44, "V2": 0.8, "O1": -0.03}, "with_spin_orbit": {"sizes_of_spin_moments_μB": {"Pu": 3.46, "V": {"from": 0.81, "to": 1.45}}, "net_spin_moment_μB_per_formula_unit": 6.84}, "without_it_on_the_same_k_points": {"sizes_of_spin_moments_μB": {"Pu": 3.64, "V": {"from": 0.8, "to": 1.44}}, "net_spin_moment_μB_per_formula_unit": 7.0}, "list_of_orders": [{"order": "parallel spins", "energy_meV_per_magnetic_atom": 0}, {"order": "spins opposed in 1/4 of the V–V pairs at 3.20 Å, none of the Pu–V pairs at 3.41 Å, half at 3.86 Å, 1/4 at 3.97 Å and half at 5.07 Å", "energy_meV_per_magnetic_atom": 4.4}, {"order": "spins opposed in none of the V–V pairs at 3.20 Å, none of the Pu–V pairs at 3.41 Å, none at 3.86 Å, all at 3.97 Å and all at 5.07 Å", "energy_meV_per_magnetic_atom": 5.7}, {"order": "spins opposed in all of the V–V pairs at 3.20 Å, none of the Pu–V pairs at 3.41 Å, none at 3.86 Å, none at 3.97 Å and all at 5.07 Å", "energy_meV_per_magnetic_atom": 7.3}, {"order": "Pu opposed to V (spins opposed in none of the V–V pairs at 3.20 Å, all of the Pu–V pairs at 3.41 Å, all at 3.86 Å, all at 3.97 Å and all at 5.07 Å)", "energy_meV_per_magnetic_atom": 18.6}]}, "ground_state": {"method": "r²SCAN+U", "program": "dft", "energy_above_hull_meV_per_atom": 39}, "notes_on_the_results": {"notes": ["By their coarse meshes of k-points, the list's energies can be several meV off.", "The crystal's structure is within 0.1 Å of space group C2.", "The crystal's relaxation began in space group I-4 with 12 atoms in the primitive cell, and didn't keep that symmetry.", "This is the lowest state found from 26 collinear starts. The list's distances and energies, per Pu or V atom, are from rougher runs with fewer k-points, on the structure to which parallel spins first relaxed. With the two compared states relaxed and with the full k-points, the best other state of short period (spins opposed in none of the V–V pairs at 3.20 Å, none of Pu–V at 3.41 Å, none at 3.86 Å, all at 3.97 Å and all at 5.07 Å) lies 14.9 meV per Pu or V atom higher. An order that turns over less often, as with two layers up and two down, or unevenly, as with one spin in four, lies closer to parallel spins, at +6.2 meV per Pu or V atom with the full k-points, but isn't counted as the best other state. The list leaves out further states, from +7.7 up.", "Parallel spins gain 9.4 meV per Pu or V atom by a distortion that changes the crystal's symmetry, to which an opposed order led. Much of that gain may come from another filling of the f orbitals, and not from the atoms' moves.", "Another order, which lay 5.7 meV per Pu or V atom above parallel spins in the rougher runs, has no final run on this state's structure. So their lead may be smaller.", "The electrons with a U may settle in several states, and this is the lowest that a search found in this cell. The orbitals with a U have less symmetry than the starting structure, and the atoms were free to follow."]}}